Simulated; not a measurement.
{"formula": "V7Fe", "space_group": "I4/mmm", "property": "Bader charges", "method": {"name": "r²SCAN, with Bader's analysis of the density", "program": "our DFT code", "known_error": "In our tests on over 100 crystals, our DFT code's and VASP's mean charges of an element differed by 0.01 e in the median, and by about 0.3 e at most, in perchlorates, where our DFT code's match a calculation with all the electrons."}, "notes": ["Sites are numbered by element in the order of the structure's list, and are given only where an element's atoms differ by 0.05 e or more.", "A Bader charge is not an oxidation state: in a salt it's usually smaller, and in an alloy it also counts how the atoms share the space.", "Our own script averages the atoms' charges, and gives any maximum of the density on a bond between two like atoms of a non-metal or metalloid to those atoms.", "Electrons between the atoms, as in an electride, count as an atom's unless the density has a maximum there.", "The remaining notes are on the crystal's structure and ground state.", "r²SCAN puts the magnetic metals Cr, Fe and Co too low in energy beside many of their compounds, so one that has been made can seem unstable, most of all where that element is among its competing phases.", "r²SCAN can give a metal moments that are too large, or that the real one lacks, and can choose the wrong order."], "structure": {"cell": {"a": 4.167, "c": 11.82}, "sites": [["V", "2a", 0, 0, 0], ["V", "4e", 0, 0, 0.247], ["V", "8g", 0, 0.5, 0.1229], ["Fe", "2b", 0, 0, 0.5]], "relaxed_in": "r²SCAN", "starting_structure": "a calculated one from the Alexandria database"}, "values": {"mean_charges_e": {"V": 0.18, "Fe": -1.26}, "charges_of_unlike_sites_e": {"V1": 0.18, "V2": 0.04, "V3": 0.25}, "mean_basin_volumes_Å3": {"V": 12.4, "Fe": 15.9}}, "ground_state": {"method": "r²SCAN", "program": "our DFT code", "energy_above_hull_meV_per_atom": 7, "magnetic_order": "antiferromagnetic"}, "run_times": {"this_property": ["Our DFT code, r²SCAN single point with Bader charges (16 atoms, 432 k-points, spin-polarised): 50 s on 16 vCPUs (AMD EPYC)."]}}